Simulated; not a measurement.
{"formula": "Pd3InP", "space_group": "P1", "property": "relaxed structure and formation energy", "method": {"name": "r²SCAN", "program": "dft", "known_error": "On compounds other than oxides and halides in our tests, it missed measured formation enthalpies by 0.06 eV per atom and volumes by 1.6% on average. Its competing phases and elements may have used any of our builds. Put on one zero, their energies agreed within 0.13 meV per atom in nine of ten, but about one magnetic run in fifty ended in another state."}, "notes": ["DFT took every step of the relaxation. No distortion of lower symmetry was looked for, except any that an order of spins or orbitals brings, so the crystal may be unstable against one.", "The hull is built from a list of measured and predicted phases of these elements, in the same method. Most of those were relaxed by a learned potential and then loosely by DFT, which in a few left the potential's cell as it was.", "In our tests the cohesive energies of 22 transition metals missed by 0.4 eV per atom on average, and a compound carries its elements' errors in proportion.", "The states at the Fermi level are averaged over about 0.1 eV.", "A label such as Pd1 counts that element's sites, in the structure's order.", "Our list of phases has no other structure of this formula, so none was compared."], "caution": "Some of these results are doubtful; see the notes after them.", "values": {"formation_energy_eV_per_atom": -0.495, "energy_above_hull_meV_per_atom": 83, "cohesive_energy_eV_per_atom": 4.11, "band_gap_eV": 0.0, "states_at_fermi_level_per_eV_per_atom": 0.25, "unenhanced_sommerfeld_coefficient_mJ_per_K2_per_mol_of_atoms": 0.6, "density_g_per_cm3": 9.19, "volume_Å3_per_atom": 16.81, "magnetic_order": "none", "dimensions_of_bonding": 3, "is_polar": true, "nearest_neighbours_Å": {"Pd–P": 2.34, "Pd–In": 2.66}, "neighbours": {"Pd1": "2 P at 2.36 and 2.42 Å (145° apart), 4 In (2 at 2.70 to 2.78 and 2 at 3.13 to 3.16 Å) and 6 Pd at 2.82 to 3.03 Å", "Pd2": "2 P at 2.34 and 2.35 Å (101° apart), 2 In at 2.69 and 2.71 Å and 5 Pd at 2.81 to 3.08 Å", "Pd3": "2 P at 2.36 and 2.37 Å (130° apart), 2 In at 2.66 and 2.71 Å and 5 Pd at 2.81 to 2.99 Å", "Pd4": "2 P at 2.37 and 2.48 Å (166° apart), 4 In at 2.75 to 3.23 Å and 6 Pd at 2.82 to 3.08 Å", "Pd5": "2 P at 2.37 and 2.39 Å (154° apart), 3 In (1 at 2.85, 1 at 3.06 and 1 at 3.24 Å) and 4 Pd at 2.90 to 3.08 Å", "Pd6": "2 P at 2.34 and 2.40 Å (156° apart), 3 In (1 at 2.73, 1 at 2.90 and 1 at 2.94 Å) and 3 Pd (1 at 2.84, 1 at 2.94 and 1 at 2.95 Å)", "In1": "9 Pd at 2.69 to 3.24 Å", "In2": "9 Pd at 2.66 to 3.16 Å and 1 P at 3.14 Å [1 more P at 3.60 Å]", "P1": "6 Pd at 2.35 to 2.48 Å", "P2": "6 Pd at 2.34 to 2.42 Å and 1 In at 3.14 Å"}, "shortest_distances_of_other_pairs_Å": {"In–In": 3.6}, "lowest_mixture_of_other_formulas": [{"formula": "Pd5InP", "space_group": "P4/mmm", "share_of_atoms": 0.67, "formation_energy_eV_per_atom": -0.603, "structure_is_from": "the Materials Project"}, {"formula": "Pd2In3", "space_group": "P-3m1", "share_of_atoms": 0.174, "formation_energy_eV_per_atom": -0.556, "structure_is_from": "the Materials Project"}, {"formula": "PdP2", "space_group": "C2/c", "share_of_atoms": 0.157, "formation_energy_eV_per_atom": -0.497, "structure_is_from": "the Materials Project"}], "energy_above_that_mixture_meV_per_atom": 83, "lower_form_from_a_second_start": {"space_group": "P1", "cell": {"a": 4.703, "b": 5.894, "c": 6.169, "alpha": 84.37, "beta": 92.8, "gamma": 89.21}, "sites": [["Pd", "1a", 0, 0, 0], ["Pd", "1a", 0.0806, 0.3182, 0.3427], ["Pd", "1a", 0.2373, 0.9051, 0.5825], ["Pd", "1a", 0.2806, 0.5376, 0.9512], ["Pd", "1a", 0.6606, 0.7022, 0.3001], ["Pd", "1a", 0.6282, 0.2845, 0.6563], ["In", "1a", 0.5665, 0.1729, 0.2001], ["In", "1a", 0.7395, 0.7182, 0.7471], ["P", "1a", 0.157, 0.7114, 0.2667], ["P", "1a", 0.1317, 0.2641, 0.7214]]}}, "structure": {"cell": {"a": 4.636, "b": 5.533, "c": 6.604, "alpha": 83.93, "beta": 86.22, "gamma": 89.12}, "sites": [["Pd", "1a", 0, 0, 0], ["Pd", "1a", 0.021, 0.2994, 0.3565], ["Pd", "1a", 0.0881, 0.8515, 0.5914], ["Pd", "1a", 0.115, 0.508, 0.9499], ["Pd", "1a", 0.6258, 0.7531, 0.3363], ["Pd", "1a", 0.6599, 0.321, 0.7194], ["In", "1a", 0.5383, 0.2382, 0.1568], ["In", "1a", 0.5755, 0.793, 0.7959], ["P", "1a", 0.1348, 0.71, 0.2665], ["P", "1a", 0.1706, 0.2435, 0.6897]], "relaxed_in": "r²SCAN", "before_relaxation": {"source": "a calculated one from the Alexandria database", "space_group": "P1", "cell": {"a": 4.668, "b": 5.519, "c": 6.691, "alpha": 84.39, "beta": 85.24, "gamma": 88.97}, "sites": [["Pd", "1a", 0, 0, 0], ["Pd", "1a", 0.0013, 0.2957, 0.3574], ["Pd", "1a", 0.0724, 0.8439, 0.5911], ["Pd", "1a", 0.0837, 0.5063, 0.9506], ["Pd", "1a", 0.6189, 0.7512, 0.3323], ["Pd", "1a", 0.6433, 0.3156, 0.721], ["In", "1a", 0.5245, 0.2437, 0.1549], ["In", "1a", 0.5569, 0.7927, 0.8028], ["P", "1a", 0.1316, 0.7084, 0.2648], ["P", "1a", 0.1568, 0.2438, 0.6845]]}}, "notes_on_the_results": {"notes": ["Started from a learned potential's guess instead, DFT relaxes the crystal into another form, with space group P1 and 16.99 Å³ per atom, which is 13 meV per atom lower, and which the energy above the hull doesn't count.", "Neighbours in that form: Pd1 and Pd3 have 2 P at 2.32 to 2.41 Å (141 to 146° apart), 3 In (2 at 2.66 to 2.79 and 1 at 3.11 to 3.19 Å) and 5 Pd at 2.79 to 3.06 Å. Pd2 has 2 P at 2.33 and 2.36 Å (103° apart), 2 In at 2.65 and 2.71 Å and 5 Pd at 2.79 to 2.97 Å. Pd4 has 2 P at 2.34 and 2.38 Å (143° apart), 3 In (1 at 2.73, 1 at 2.80 and 1 at 2.92 Å) and 5 Pd at 2.83 to 3.06 Å. Pd5 has 2 P at 2.35 and 2.37 Å (170° apart), 4 In (2 at 2.78 to 2.81 and 2 at 3.27 to 3.44 Å) and 5 Pd at 2.96 to 3.15 Å. Pd6 has 2 P at 2.38 and 2.39 Å (160° apart), 4 In (2 at 2.72 to 2.95 and 2 at 3.36 to 3.38 Å) and 6 Pd at 2.94 to 3.15 Å. In1 has 10 Pd at 2.65 to 3.38 Å. In2 has 9 Pd (7 at 2.66 to 2.92 and 2 at 3.36 to 3.44 Å) and 1 P at 3.25 Å [3 more P at 3.64 to 3.72 Å]. P1 has 6 Pd at 2.33 to 2.38 Å. P2 has 6 Pd at 2.32 to 2.41 Å and 1 In at 3.25 Å.", "The other values and the later notes are of the crystal, and not of that form.", "The formation energy is relative to fcc Pd (ferromagnetic in r²SCAN, unlike the real metal; the moments lower that metal by about 10 meV per Pd atom), tetragonal In and black P (measured enthalpies usually start from red P or else from white P, which lies higher).", "No lower state came from starting with parallel spins.", "Its electrons could fill whole bands, but these overlap the next by at least 1.30 eV."]}, "run_times": {"relaxation_and_ground_state": ["The learned potential PET-MAD, first guess at the structure, which DFT may not use (10 atoms): 17 s on 4 vCPUs (AMD EPYC).", "r²SCAN single point, 2 runs (10 atoms, spin-polarised): 54 s (54 k-points) and 57 s (60 k-points) on 4 vCPUs (Intel Xeon).", "r²SCAN single point, 8 runs (10 atoms): from 9 s (200 k-points, spin-polarised, light settings) to 61 s (540 k-points) on 16 vCPUs, summing to 3.7 min.", "r²SCAN relaxation, 3 runs (10 atoms): from 9 s (90 k-points, 6 steps) to 74 s (224 k-points, 12 steps) on 16 vCPUs, summing to 1.8 min.", "r²SCAN single point with band energies (10 atoms, 280 k-points, bands at 664 k-points): 21 s on 16 vCPUs (AMD EPYC).", "Together these used 1.7 vCPU-hours."]}}